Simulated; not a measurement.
{"step": "CH2CHC* → CHCHC* + H*", "face": "Mo(321)", "about": "Part of a network of reactions for the thermal atomic layer deposition of Mo on itself. The slab was cut from the crystal at rev-vdW-DF2's lattice (a = 3.149 Å), and is 8.2 Å thick, with its lowest 45% of atoms held. It has narrow (110) terraces, between close-packed steps. In rev-vdW-DF2's tests of this slab with Cl, CO and an adatom, a finer k-mesh than the energies' moved an energy of adsorption by up to 0.02 eV (0.9%), a wider cell (where the site was the same) by 0.010 eV (0.5%), and more held layers by 0.007 eV (0.4%), where the percentages are of those energies' mean size.", "method": "Plane-wave PAW DFT in our DFT code. rev-vdW-DF2 made the structures and vibrations, from starts that learned potentials proposed, and r²SCAN+rVV10, optB88-vdW and RPBE are single points on those structures. optB88-vdW is close kin to rev-vdW-DF2, so their agreement shows little, and RPBE has no dispersion, so it binds large fragments too weakly. A star marks what is adsorbed. Each fragment is alone in its cell on a clean face, where a film that grows is crowded and rough. Energies are electronic, with no zero-point energy unless they say so. The slab is Mo66, with its lowest 30 atoms held, in a cell of 1.11 nm² by 25 Å, with a dipole correction. Its k-mesh is 2×2 shifted for structures and 3×3 for energies, which are extrapolated from a Gaussian smearing of 0.2 eV. Each energy had a search for lower electronic states. rev-vdW-DF2's also tested for a magnet, and the other methods have spin only where it found one. Wavenumbers are with the slab held still, so by the reduced mass the stretch of a bond to one of its atoms is too low, by up to about half where that atom is much the lighter. Reactants and products are each at their lowest found, and apart, from runs that aren't among those timed here. Atoms count as bonded within 1.22 times the sum of their covalent radii plus 0.1 Å, and hollows of different stacking aren't told apart.", "search": "The learned potential PET-MAD began 18 scans and 40 guesses with the bonds half made, and refined the lowest, which it also tried at 24 other places. Another learned potential climbed from 32 copies of the lowest tops. DFT tried 2 of the lowest paths, and a lower one may exist. Moves between sites and conformers are taken to be faster than the step. One calculator jumped between all these structures, which is the likely cause of any warning on its trajectory's energy.", "known_errors": ["Against 15 barriers of small molecules on Ru, Rh, Ir and NiAl, derived from measurements (three are those of functionals that match molecular beams, one of them RPBE), the mean absolute error was 0.41 eV (46% of the mean size) in rev-vdW-DF2, 0.50 (55%) in r²SCAN+rVV10, 0.35 (39%) in optB88-vdW and 0.16 (18%) in RPBE. On average rev-vdW-DF2 put the 7 from the gas 0.56 eV (77%) too low, the 5 splittings on the surface 0.29 eV (31%) too low and the 3 recombinations 0.28 eV (22%) too high. In rev-vdW-DF2, 29 differences between them of over 0.2 eV (0.87 on average) were 58% off, and 86% had the right sign. So rev-vdW-DF2 missed our pass mark (0.2 eV and 25%, with differences under 50% off and 85% right in sign). RPBE met it. Trends between faces are barely tested. No measured case had a halogen, a precursor or a large ligand, or was on Mo or a silicide.", "A random 162 steps were searched again on PET-MAD alone, about three times as hard and from another seed. In rev-vdW-DF2 its top was over 0.1 eV lower (about 14% of a typical barrier) in 24, and that much higher in 11. Only 10 of the lower ones were converged saddles that lead to the products, and those were at most 0.5 eV lower.", "As a test of the program alone, VASP made r²SCAN+rVV10 single points on the same structures for 1099 steps of smaller fragments without spin. Its barriers differed from our DFT code's by a mean 0.004 eV (0.6% of their mean size), and by at most 0.03."], "outcome": "The top is a saddle that was converged on DFT's forces, with a negative curvature along its mode. DFT relaxations from its two sides gave the structures before and after it. Those could stop at 0.05 eV/Å, so either may be a shelf and no true minimum.", "top_above_the_reactants_eV": {"rev-vdW-DF2": 0.56, "r²SCAN+rVV10": 0.6, "optB88-vdW": 0.61, "RPBE": 0.62, "range": "0.06 eV, 10% of their mean size (0.05 eV without RPBE)"}, "reaction_energy_eV": {"rev-vdW-DF2": -0.38, "r²SCAN+rVV10": -0.44, "optB88-vdW": -0.42, "RPBE": -0.4, "range": "0.06 eV, 15% of their mean size (0.06 eV without RPBE)", "signs": "agree"}, "rates": {"about": "By transition-state theory, at kT/h over the highest in free energy of the top and the two sides, with no tunnelling, diffusion or count of equivalent paths. Where two fragments meet, a constant is per site, and is to be multiplied by both coverages. The adsorbate's atoms vibrate harmonically on a rigid slab, with imaginary modes and those under 50 cm⁻¹ raised to that, which understates the entropy of what is loosely bound.", "°C": [200, 300, 400], "forward": {"rev-vdW-DF2_zero_point_change_to_the_top_eV": -0.14, "rev-vdW-DF2_prefactor_over_the_top_at_300_°C_per_s": "7.4e+12", "log10_rate_constant_per_s": {"rev-vdW-DF2": [8.4, 9.2, 9.8], "r²SCAN+rVV10": [7.9, 8.8, 9.5], "optB88-vdW": [7.8, 8.8, 9.4], "RPBE": [7.7, 8.6, 9.3], "range": [0.7, 0.6, 0.5], "range_without_RPBE": [0.6, 0.4, 0.4]}}, "backward": {"rev-vdW-DF2_zero_point_change_to_the_top_eV": -0.03, "rev-vdW-DF2_prefactor_over_the_top_at_300_°C_per_s": "6.7e+12", "log10_rate_constant_per_s": {"rev-vdW-DF2": [3.1, 4.9, 6.1], "r²SCAN+rVV10": [2.0, 3.9, 5.3], "optB88-vdW": [2.2, 4.1, 5.4], "RPBE": [2.2, 4.1, 5.4], "range": [1.1, 1.0, 0.8], "range_without_RPBE": [1.1, 1.0, 0.8]}}}, "in_rev-vdW-DF2": {"apart": {"CH2CHC*": "C to 4 Mo; C to 1 Mo; C to 2 Mo; H to 1 Mo", "CHCHC*": "C to 4 Mo; C to 1 Mo; C to 2 Mo", "H*": "H to 2 Mo"}, "along_the_path": {"before": {"eV_against_the_top_on_the_structures_mesh": -0.56, "parting_C4–H6_Å": 1.14, "bonded": "C to 4 Mo; C to 1 Mo; C to 2 Mo; H to 1 Mo"}, "top": {"eV_against_the_top_on_the_structures_mesh": 0.0, "parting_C4–H6_Å": 1.61, "bonded": "C to 4 Mo; C to 1 Mo; C to 2 Mo; H to 1 Mo"}, "after": {"eV_against_the_top_on_the_structures_mesh": -0.64, "parting_C4–H6_Å": 3.04, "bonded": "C to 4 Mo; C to 1 Mo; C to 2 Mo; H to 3 Mo"}}, "at_the_top": {"bonds_to_the_slab_Å": {"C1–Mo(s)": [2.14, 2.19, 2.22, 2.29], "C2–Mo(s)": [2.27], "C4–Mo(s)": [2.13, 2.38], "H6–Mo(s)": [1.81]}, "own_bonds_Å": {"C1–C2": 1.45, "C2–H3": 1.1, "C2–C4": 1.42, "C4–H5": 1.1}, "bader_charge_e": -1.53, "bader_charges_e": {"C1": -0.89, "C2": -0.14, "H3": 0.05, "C4": -0.46, "H5": 0.04, "H6": -0.13}, "work_function_eV": {"clean": 4.45, "with_it": 4.28}, "d_band_centre_of_the_bonded_atoms_when_clean_eV": -0.19, "largest_move_of_a_slab_atom_Å": 0.19, "wavenumbers_cm-1": "1002i 231 279 323 379 416 458 579 676 742 844 983 1110 1197 1278 1524 2942 3028", "structure_Å": "C1 0.00 0.00 0.17; C2 -0.52 -0.29 1.48; H3 0.15 -0.48 2.33; C4 -1.93 -0.23 1.61; H5 -2.38 -0.32 2.61; H6 -2.15 1.04 0.65; Mo(s) -1.33 0.63 -1.46; Mo(s) 0.76 -1.30 -1.47; Mo(s) 1.60 1.13 -0.68; Mo(s) -1.24 -1.92 0.08; Mo(s) -3.44 -0.12 0.11"}}, "run_times": ["a search for a fragment's poses with the learned potential PET-MAD (72 atoms): 582 s on 16 vCPUs (Intel Xeon).", "a search for a step's saddles with the learned potential PET-MAD (72 atoms): 203 s on 16 vCPUs (Intel Xeon).", "rev-vdW-DF2 search for a saddle and its ends in our DFT code, with the learned potential PET-MAD choosing the steps (72 atoms): 885 s on 16 vCPUs (Intel Xeon).", "rev-vdW-DF2 relaxation of a slab in our DFT code (66 atoms): 29 s on 16 vCPUs (AMD EPYC).", "rev-vdW-DF2 single point on a slab in our DFT code, with a search for lower electronic states, 3 runs (66 to 72 atoms): 16 to 300 s each on 16 vCPUs (AMD EPYC).", "r²SCAN+rVV10 single point on a slab in our DFT code, with a search for lower electronic states, 2 runs (66 to 72 atoms): 117 to 170 s each on 16 vCPUs (AMD EPYC).", "optB88-vdW single point on a slab in our DFT code, with a search for lower electronic states, 2 runs (66 to 72 atoms): 36 to 64 s each on 16 vCPUs (AMD EPYC).", "RPBE single point on a slab in our DFT code, with a search for lower electronic states, 2 runs (66 to 72 atoms): 34 to 47 s each on 16 vCPUs (AMD EPYC).", "searches for saddles and their ends with a learned potential, and not DFT (72 atoms): 16 s on one shared H100.", "rev-vdW-DF2 force constants of an adsorbate by finite differences in our DFT code (72 atoms): 529 s on 16 vCPUs (AMD EPYC)."]}